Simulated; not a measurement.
{"formula": "Hf4GaSb", "space_group": "P4/mcc", "property": "optical response and colour of a metal", "method": {"name": "r²SCAN", "program": "dft", "known_error": "In our tests on 21 metals, its reflectance near 633 nm missed the measured one by 4 percentage points in the median, but by 19 to 28 in copper, TiN and AuAl₂, and in an earlier test by 38 in VN."}, "notes": ["The spectrum is that of independent particles, without local fields or spin–orbit coupling. The free electrons' damping isn't calculated, but taken as 0.1 eV. The transitions between bands are smeared by 0.1 eV, and their lifetimes, which would smooth peaks and dips, are left out.", "A reflectance is a flat surface's at normal incidence, and the colour is that of its mirror reflection in daylight. They and ε are means over polarisations. The film is free-standing and has that mean ε, and the sunlight is AM1.5G. The sphere is far smaller than the wavelength, and a value for a range is a mean over photon energy.", "The lowest plasmon is taken as the first energy at which ε₁ rises through zero with an ε₂ under 2, or under 5 if that zero is sharp. The strongest peak of energy loss can lie far higher. Over 8 eV ε₁ often grazes zero, so the plasmon can be many eV wide, and another zero could have counted. Its energy hasn't been tested against measurement."], "values": {"unscreened_plasma_energy_of_free_electrons_eV": 3.27, "least_unscreened_plasma_energy_over_polarisations_eV": 2.45, "polarisation_of_plasmon_and_onset": "along c", "lowest_plasmon_eV": 16.47, "interband_onset_eV": null, "reflectance_percent": {"450 nm": 47, "550 nm": 47, "633 nm": 48, "650 nm": 49}, "permittivity_at_633_nm": {"ε1": 5.5, "ε2": 17}, "interband_ε2": {"0.5 eV": 46, "0.75 eV": 34, "1 eV": 28, "1.25 eV": 19, "1.5 eV": 18, "2 eV": 17, "3 eV": 15, "5 eV": 8.1}, "colour_CIELAB": {"L*": 74, "a*": 1, "b*": 0, "C*": 1}, "sunlight_absorbed_by_an_opaque_piece_percent": 47, "daylight_through_a_10_nm_film_percent": 26, "width_of_hyperbolic_range_eV": 0.0, "absorption_of_a_small_sphere_in_water_um2_per_um3": {"400 to 700 nm": 14, "700 to 1350 nm": 5.8}, "mean_interband_ε2_from_800_to_2500_nm": 27}, "structure": {"cell": {"a": 6.718, "c": 5.515}, "sites": [["Hf", "8m", 0.1434, 0.3375, 0], ["Ga", "2a", 0, 0, 0.25], ["Sb", "2c", 0.5, 0.5, 0.25]], "relaxed_in": "r²SCAN", "starting_structure": "a calculated one from the Alexandria database"}, "ground_state": {"method": "r²SCAN", "program": "dft", "energy_above_hull_meV_per_atom": 73, "magnetic_order": "none"}, "notes_on_the_results": {"notes": ["The free electrons' plasma energy is 3.27 eV (2.5 across c and 4.5 along c). The plasmon is given for light polarised along c, where the crystal conducts best. That polarisation's ε₁ first rises through zero at 2.07 eV, but with an ε₂ of 12 that is too damped to count as a plasmon. The lowest zero that is sharp, or has little loss, is the plasmon at 16.47 eV.", "Up to 8 eV, the mean ε₂ of the transitions between bands has a local peak of 11 at 6.2 eV. For light polarised along c, the ε₂ of the transitions between bands is already over 1 at 0.3 eV, the lowest energy that is looked at, so no onset is given. A clear window, in which it stays under 1 just above the plasmon, is looked for only where the plasmon lies under 5 eV.", "At 633 nm, by axis, ε is 9.0 + 19i across c and −1.5 + 13i along c.", "Between 0.5 and 5 eV, a small sphere of it in water absorbs with its most prominent peak at 4.84 eV, where its cross-section for each volume is 51 μm² per μm³ and ε is −0.28 + 8.8i for the polarisation that absorbs most. The sphere's plasmon needs ε₁ near −3.5 and a small ε₂.", "From 0.42 eV to 2.06 eV, ε₁ is negative for one polarisation and positive for another, and that is the widest of several such stretches. But to count as hyperbolic it has to be larger in size than ε₂ in both, and no such range is 0.05 eV wide. Within that stretch it comes nearest at 1.42 eV, where ε is 9.6 + 19i across c and −7.9 + 16i along c."]}, "run_times": {"this_property": ["r²SCAN single point with independent-particle optics (12 atoms, 250 k-points, 246 bands, k·p interpolation between the k-points): 4.2 min on 4 vCPUs (Intel Xeon)."]}}